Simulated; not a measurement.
{"guest": "Al", "face": "TiSi(210)", "about": "Al in place of Ti, from the face inwards. That bears on whether it gathers at the face of a growing film of TiSi, or is buried in it. The face was cut from the crystal with a = 6.52, b = 3.63, c = 4.99 Å, with Si and Ti outermost.", "method": "Plane-wave PAW DFT in VASP 6.6.1, with its usual datasets at 450 eV. rev-vdW-DF2 made the structures, from the proposals of the learned potential PET-MAD. RPBE, BEEF-vdW and r²SCAN+rVV10 are single points on those, with all lengths scaled to each one's own lattice. The face is an ideal one, in a small cell with no other defect, and energies are electronic unless they say otherwise. The slab is Ti40Si40, 10.6 Å thick with its lowest 24 atoms held, in a cell of 0.97 nm² by 24 Å. Its k-mesh is 2×2 shifted for structures and 3×4 shifted for energies, which are extrapolated from a Gaussian smearing of 0.2 eV, and have a dipole correction. The slab's runs have no spin, and each state was tested for a magnet from one start in rev-vdW-DF2. Against rev-vdW-DF2's, lengths are +1.0% in RPBE, +0.1% in BEEF-vdW, -0.2% in r²SCAN+rVV10. The guest is counted from solid Al, and the atom that it replaces from solid Ti, which needn't be in equilibrium with this compound.", "search": "One Ti atom was replaced in each of 4 of its planes. At each site, PET-MAD relaxed 32 starts up to 1.5 Å off the site, and DFT the lowest one or two that stayed within 2.4 Å of it and left the other atoms on theirs. Any structure in which whole planes of the film had slid was set aside, even if lower, since these values are for the unfaulted film. The guest may be lower between the atoms, on top of the face, or where a neighbour has filled the site, none of which is sought here, and nor is any barrier.", "known_errors": ["Our check against measurements, mostly quoted ones, had only lone atoms in pure metals, with no halogen and only two on a lattice site. It added the interstitials' zero-point energies. For the deepest H's energy against the enthalpy of solution in the bulk, in 14 cases (H), rev-vdW-DF2 was off by a mean 0.11 eV (24% of their mean size), and by 21% in the changes between them, which met our mark. The first figure is 42% in RPBE, 52% in BEEF-vdW and 23% in r²SCAN+rVV10. For the face's state against the deepest, beside the enthalpy of segregation, in 15 cases (C, S, Si and H), rev-vdW-DF2 was off by a mean 0.29 eV (23% of their mean size), and by 56% in the changes between them, which missed our mark. The first figure is 25% in RPBE, 25% in BEEF-vdW and 30% in r²SCAN+rVV10. Those on a lattice site were off by 0.70 eV (50%) and 0.75 eV (79%), against measurements that we had marked beforehand as weak.", "In random samples, the differences between a case's states and tops moved by a mean 0.01 eV (1% of their mean size) and at most 0.10 eV, in 174 cases, with two more k-points each way in rev-vdW-DF2. Lone atoms' formation energies then moved by a mean 0.01 eV (1% of their mean size) and at most 0.14 eV, in 171 cases. The Bader charges' grid wasn't tested.", "Our DFT code, a second code with its own datasets, differed on the energies between states and tops by a mean 0.02 eV (1% of their mean size) and at most 0.14 eV, in 122 cases, and in r²SCAN+rVV10 by a mean 0.02 eV (1% of their mean size) and at most 0.15 eV, in 122 cases. It didn't repeat the formation energies.", "On lattice sites, a larger slab moved those differences in rev-vdW-DF2 by a mean 0.11 eV (13% of their mean size) and at most 0.53 eV, in 18 cases, and the formation energies by a mean 0.09 eV (5% of their mean size) and at most 0.59 eV, in 20 cases.", "Between the atoms, a larger slab moved those differences in rev-vdW-DF2 by a mean 0.08 eV (4% of their mean size) and at most 0.37 eV, in 9 cases, and the formation energies by a mean 0.05 eV (4% of their mean size) and at most 0.20 eV, in 9 cases.", "With three times the starts, on the same potential, 1 of 119 states and 1 of 15 tops were new or over 0.05 eV lower."], "sites": [{"site_under_the_outermost_atoms_Å": 0.4, "the_guest_lies": "in the site", "formation_energy_eV": {"rev-vdW-DF2": 1.1, "RPBE": 1.18, "BEEF-vdW": 1.16, "r²SCAN+rVV10": 1.24, "range": "0.14 eV, 12% of their mean size", "signs": "agree"}, "energy_over_that_at_5.1_Å_eV": {"rev-vdW-DF2": -1.6, "RPBE": -1.46, "BEEF-vdW": -1.53, "r²SCAN+rVV10": -1.66, "range": "0.20 eV, 13% of their mean size", "signs": "agree"}, "in_rev-vdW-DF2": {"move_off_the_site_Å": 0.1, "height_over_the_clean_face's_outermost_atoms_Å": -0.48, "nearest_neighbours_Å": {"Si": [2.5, 2.52, 2.6, 2.69, 2.7], "Ti": [2.96]}, "bader_charge_e": 1.48, "largest_move_of_a_film_atom_Å": 0.09, "it_and_its_neighbours_Å": "Al 0.00 0.00 -0.48; Si 0.94 -0.96 -2.59; Si -1.62 1.92 -0.71; Si 2.35 0.99 0.01; Si -1.54 -2.16 0.01; Si 0.73 -2.59 -0.70; Ti -0.70 0.96 -3.19"}}, {"site_under_the_outermost_atoms_Å": 0.8, "the_guest_lies": "in the site", "formation_energy_eV": {"rev-vdW-DF2": 1.71, "RPBE": 1.75, "BEEF-vdW": 1.75, "r²SCAN+rVV10": 1.9, "range": "0.19 eV, 11% of their mean size", "signs": "agree"}, "energy_over_that_at_5.1_Å_eV": {"rev-vdW-DF2": -0.99, "RPBE": -0.9, "BEEF-vdW": -0.94, "r²SCAN+rVV10": -0.99, "range": "0.09 eV, 9% of their mean size", "signs": "agree"}, "in_rev-vdW-DF2": {"move_off_the_site_Å": 0.16, "height_over_the_clean_face's_outermost_atoms_Å": -0.73, "nearest_neighbours_Å": {"Si": [2.59, 2.6, 2.61, 2.68, 2.83, 2.91], "Ti": [3.1]}, "bader_charge_e": 1.42, "largest_move_of_a_film_atom_Å": 0.14, "it_and_its_neighbours_Å": "Al 0.00 0.00 -0.73; Si 2.58 -0.03 -0.62; Si 0.04 -0.09 -3.33; Si -0.67 2.38 0.11; Si -2.39 -1.22 -0.74; Si 1.64 -2.16 0.06; Si -2.19 0.40 -2.61; Ti 1.94 2.40 -0.39"}}, {"site_under_the_outermost_atoms_Å": 3.1, "the_guest_lies": "in the site", "formation_energy_eV": {"rev-vdW-DF2": 2.48, "RPBE": 2.44, "BEEF-vdW": 2.49, "r²SCAN+rVV10": 2.69, "range": "0.25 eV, 10% of their mean size", "signs": "agree"}, "energy_over_that_at_5.1_Å_eV": {"rev-vdW-DF2": -0.22, "RPBE": -0.2, "BEEF-vdW": -0.2, "r²SCAN+rVV10": -0.21, "range": "0.02 eV, 10% of their mean size", "signs": "agree"}, "in_rev-vdW-DF2": {"move_off_the_site_Å": 0.36, "height_over_the_clean_face's_outermost_atoms_Å": -2.8, "nearest_neighbours_Å": {"Si": [2.57, 2.57, 2.68, 2.69, 2.72, 2.91, 2.97], "Ti": [2.77, 3.07]}, "bader_charge_e": 1.42, "largest_move_of_a_film_atom_Å": 0.24, "it_and_its_neighbours_Å": "Al 0.00 0.00 -2.80; Si -0.52 2.50 -2.52; Si -2.14 -1.29 -3.39; Si 0.34 -1.21 -0.44; Si 1.78 -2.00 -2.54; Si 2.66 0.06 -3.37; Ti -0.27 1.25 -0.34; Si 0.26 -0.02 -5.70; Si -1.96 0.49 -4.98; Ti -2.79 1.29 -2.66"}}, {"site_under_the_outermost_atoms_Å": 5.1, "the_guest_lies": "in the site", "formation_energy_eV": {"rev-vdW-DF2": 2.7, "RPBE": 2.64, "BEEF-vdW": 2.69, "r²SCAN+rVV10": 2.9, "range": "0.26 eV, 10% of their mean size", "signs": "agree"}, "in_rev-vdW-DF2": {"move_off_the_site_Å": 0.12, "height_over_the_clean_face's_outermost_atoms_Å": -5.19, "nearest_neighbours_Å": {"Si": [2.5, 2.58, 2.6, 2.64, 2.64, 2.81, 2.84]}, "bader_charge_e": 1.67, "largest_move_of_a_film_atom_Å": 0.07, "it_and_its_neighbours_Å": "Al 0.00 0.00 -5.19; Si -1.58 1.86 -5.76; Si 0.93 -0.91 -7.42; Si -1.48 -2.12 -4.97; Si 2.42 1.03 -4.95; Si -0.04 -0.13 -2.55; Si 0.74 -2.65 -5.75; Si 0.89 1.95 -3.33"}}], "run_times": ["rev-vdW-DF2 single points on a crystal at several volumes in VASP, 3 runs (1 to 8 atoms): 364 to 549 s each on 16 vCPUs (AMD EPYC, Intel Xeon).", "RPBE single points on a crystal at several volumes in VASP, 3 runs (1 to 8 atoms): 19 to 211 s each on 16 vCPUs (AMD EPYC, Intel Xeon).", "BEEF-vdW single points on a crystal at several volumes in VASP, 3 runs (1 to 8 atoms): 347 to 566 s each on 16 vCPUs (AMD EPYC, Intel Xeon).", "r²SCAN+rVV10 single points on a crystal at several volumes in VASP, 3 runs (1 to 8 atoms): 100 to 863 s each on 16 vCPUs (AMD EPYC).", "a search with the learned potential PET-MAD, 5 runs (80 atoms): 44 to 83 s each on 16 vCPUs (AMD EPYC, Intel Xeon).", "rev-vdW-DF2 relaxation of a slab in VASP, with the learned potential PET-MAD choosing the steps, 6 runs (80 atoms): 752 to 1,193 s each on 16 vCPUs (AMD EPYC, Intel Xeon).", "rev-vdW-DF2 single point on a slab in VASP, with Bader's charges by critic2, 5 runs (80 atoms): 984 to 4,116 s each on 16 vCPUs (AMD EPYC).", "RPBE, BEEF-vdW and r²SCAN+rVV10 single points on a slab in VASP, 5 runs (80 atoms): 4,231 to 8,808 s each on 16 vCPUs (AMD EPYC, Intel Xeon).", "rev-vdW-DF2 test for spin in VASP, 5 runs (80 atoms): 1,394 to 9,091 s each on 16 vCPUs (AMD EPYC, Intel Xeon)."]}